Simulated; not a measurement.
{"formula": "YScAg", "space_group": "I4mm", "property": "Bader charges", "method": {"name": "r²SCAN, with Bader's analysis of an all-electron density by linearised augmented plane waves (LAPW), on the structure that was relaxed by PAW", "program": "The DFT code, after a first analysis in the DFT code", "known_error": "LAPW is used since a first analysis by PAW showed a very flat density between the atoms. There a small change of the density can create, remove or multiply the electrons outside the atoms, and the DFT code warns that even a small error or strain can change an atom's charge by over 1 e. We give no figure for LAPW's own error, and these values are for one functional, one volume and one k-mesh, and for its default basis. A larger basis can still change or remove a faint maximum."}, "notes": ["A Bader charge is not an oxidation state: in a salt it's usually smaller, and in an alloy it also counts how the atoms share the space.", "Our own script averages the atoms' charges, and gives any maximum of the density on a bond between two like atoms of a non-metal or metalloid to those atoms.", "Electrons between the atoms, as in an electride, count as an atom's unless the density has a maximum there.", "The remaining notes are on the crystal's structure and ground state.", "r²SCAN can give a metal moments that are too large, or that the real one lacks, and can choose the wrong order."], "caution": "The crystal's structure or ground state is in some doubt; see the notes after the results.", "values": {"mean_charges_e": {"Y": 1.03, "Sc": 0.96, "Ag": -1.79}, "mean_basin_volumes_Å3": {"Y": 21.8, "Sc": 17.5, "Ag": 31.7}, "electrons_outside_the_atoms_per_formula_unit": 0.2}, "structure": {"cell": {"a": 3.524, "c": 11.716}, "sites": [["Y", "2a", 0, 0, 0], ["Sc", "2a", 0, 0, 0.3], ["Ag", "2a", 0, 0, 0.6689]], "relaxed_in": "r²SCAN", "starting_structure": "a calculated one from the Alexandria database"}, "ground_state": {"method": "r²SCAN", "program": "dft", "energy_above_hull_meV_per_atom": 58, "magnetic_order": "ferromagnetic", "kind_of_order_is_decided_in_this_method": false}, "notes_on_the_results": {"notes": ["The density has maxima away from the nuclei, whose 0.20 electrons per formula unit belong to no atom.", "Those maxima are faint: on the way to a nearby nucleus the density falls by at most 0.24%. The charges of a formula unit's atoms add up to the electrons outside the atoms, and so depend on them too.", "No other run in this record confirms LAPW's figures.", "The LAPW run was spin-polarised, and its cell of 3 atoms ended with an absolute magnetisation of 1.66 μB, for the first analysis's 1.65.", "The basins leave out 2% of the cell, where the density is under 0.001 electrons per bohr³ or belongs to no atom.", "The remaining notes are on the crystal's structure and ground state.", "The magnetic order is undecided, since the lowest states are too close to rank with confidence."]}, "run_times": {"this_property": ["r²SCAN single point with Bader charges (3 atoms, 3,200 k-points, spin-polarised): 2.0 min on 4 vCPUs (Intel Xeon).", "r²SCAN all-electron LAPW single point with Bader charges (3 atoms, 3,200 k-points, spin-polarised): 3.8 min on 4 vCPUs (Intel Xeon).", "Together these used 23 vCPU-minutes."]}}